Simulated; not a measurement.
{"formula": "Cu2Al2Te3Se", "space_group": "C2", "property": "Pockels effect", "method": {"name": "r²SCAN perturbation theory for χ⁽²⁾, the Raman tensors and the Born charges, and r²SCAN+rVV10 finite displacements for the vibrations at Γ, in a clamped cell at 0 K and at low optical frequency", "program": "The DFT code, with our own scripts for combining those by Veithen, Gonze and Ghosez's formula", "known_error": "In our tests on three crystals whose gaps in r²SCAN are under 1.5 eV, CdSe's r was 0.9 times the measured one, GaAs's 1.4 times, and CuCl's had the wrong sign."}, "notes": ["r is in Voigt's notation, with x along a, y along b and z normal to both. Symmetry gives the entries that aren't listed, and all change sign in the inverted crystal.", "Each largest value is over all polarisations of the light and directions of the field. The field's sense, which isn't given, is the one that makes r positive, and its parts' signs follow that.", "A field E changes the refractive index n by −n³rE/2.", "Copper's filled 3d levels lie too high in r²SCAN, which often makes the gap far too narrow, so the electrons' response may be several times too large.", "The electrons' and the ions' parts are given for the six largest entries only.", "The values leave out spin–orbit coupling.", "The remaining notes are on the crystal's structure and ground state.", "r²SCAN+rVV10 puts Cu's and Ag's filled d levels too high, so such a compound's gap is typically 0.6 to 1.1 eV too narrow, and can close."], "values": {"largest_r_pm_per_V": 2.51, "largest_n3r_pm_per_V": 59.1, "largest_n3r_over_the_permittivity_along_the_field_pm_per_V": 5.96, "of_the_largest_r": {"light_polarised": "at θ = 44° from z and φ = 62° from x", "field": "at θ = 41° from z and φ = 62° from x", "electrons_part_pm_per_V": 1.98, "ions_part_pm_per_V": 0.53, "clamped_permittivity_along_the_field": 9.92, "vibrations_that_give_most": [{"frequency_cm-1": 186, "part_pm_per_V": 0.33, "kinetic_energy": "54% on Se and 39% on Cu"}, {"frequency_cm-1": 152, "part_pm_per_V": 0.13, "kinetic_energy": "42% on Te, 33% on Cu and 23% on Se"}, {"frequency_cm-1": 171, "part_pm_per_V": 0.12, "kinetic_energy": "47% on Cu, 30% on Se and 20% on Te"}]}, "r_pm_per_V": {"r43": -1.51, "r32": -1.46, "r63": -1.35, "r52": -1.28, "r41": -1.23, "r12": 1.04, "r61": 0.76, "r22": -0.61}, "electrons_parts_pm_per_V": {"r43": -1.14, "r32": -1.15, "r63": -1.06, "r52": -1.05, "r41": -1.06, "r12": 0.7}, "ions_parts_pm_per_V": {"r43": -0.37, "r32": -0.31, "r63": -0.29, "r52": -0.23, "r41": -0.17, "r12": 0.34}, "refractive_indices_for_light_polarised": {"at θ = 27° from z and φ = 0° from x": 2.865, "along b": 2.868, "at θ = 63° from z and φ = 180° from x": 2.884}}, "structure": {"cell": {"a": 13.076, "b": 5.901, "c": 5.909, "beta": 116.39}, "sites": [["Cu", "4c", 0.1195, 0, 0.8569], ["Al", "4c", 0.1204, 0.474, 0.3827], ["Te", "2a", 0, 0.7421, 0], ["Te", "4c", 0.2498, 0.7359, 0.7594], ["Se", "2b", 0, 0.236, 0.5]], "relaxed_in": "r²SCAN+rVV10", "starting_structure": "a calculated one from the Open Quantum Materials Database"}, "ground_state": {"method": "r²SCAN+rVV10", "program": "dft", "energy_above_hull_meV_per_atom": 13, "magnetic_order": "none"}, "notes_on_the_results": {"notes": ["The electrons' response keeps r²SCAN's own gap, which is about 1.4 eV on its k-mesh, though a mesh can miss the band edges. The cell is clamped, as above its acoustic resonances, so the part that a piezoelectric strain adds is left out.", "The product n³r is largest for about the same light and field as r.", "The ratio of n³r to the clamped permittivity along the field is largest for about the same light and field as r."]}, "run_times": {"this_property": ["r²SCAN DFPT Raman tensors and χ⁽²⁾ with their ground state (8 atoms, 4×4×4 k-mesh, 9×9×9 k-mesh for the density and further k-points of its own for the field's response): 10 min on 16 vCPUs (AMD EPYC).", "r²SCAN+rVV10 finite-difference Γ-point phonons with their ground state (8 atoms, 128 k-points): 2.6 min on 16 vCPUs (Intel Xeon).", "r²SCAN DFPT permittivity and Born charges with their ground state (8 atoms, 128 k-points, further k-points of its own for the field's response): 50 s on 16 vCPUs (AMD EPYC).", "Together these used 3.6 vCPU-hours."]}}